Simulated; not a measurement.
{"formula": "NiB4", "space_group": "Cm", "property": "orbital make-up of the electronic states", "method": {"name": "r²SCAN, with Löwdin's projections of the states", "program": "our DFT code", "known_error": "In our tests on 61 crystals, our DFT code and VASP agreed within 0.05 eV on a centre and 1 point on a share nine times in ten, but another choice of orbitals often changes a share by 10 to 60% of itself, and typically moves a centre by 0.1 eV, or by 0.3 for an early metal's d and 0.7 for a metal's p."}, "notes": ["Our DFT code projects the states on free atoms' orbitals, made orthogonal by Löwdin's method, and our own script averages over energy, so counts and shares are approximate.", "A shell's centre is the mean energy of the middle 80% of its filled states, over all its element's atoms, and its marks are the means around their 10% and 90% points. Its count includes its share of the bonds, so a formally empty shell has one too.", "Energies are from the Fermi level, and states are counted down to −12 eV, or −17 for B 2p. A shell may have gaps between its marks, so its centre is a mean and needn't be a level. Weight in a distant band can pull a mark far out, and the centre too.", "Densities of states are of both spins, and are converged to about 5%, except beside narrow peaks and in dips. Those at the Fermi level are averaged over about 0.1 eV, so beside a steep edge they take in its tail.", "The rest of the states lies in shells that aren't named, such as most elements' outer s, or in no orbital, as between the atoms. Most metals' empty p shells aren't projected on, so their neighbours' counts and shares take in part of that weight."], "values": {"filled_shells": {"Ni 3d": {"electrons_per_atom": 8.7, "centre_eV": -2.37, "lower_mark_eV": -4.9, "upper_mark_eV": -1.0}, "B 2p": {"electrons_per_atom": 2.5, "centre_eV": -6.31, "lower_mark_eV": -12.4, "upper_mark_eV": -2.0}}, "states_at_the_fermi_level_per_eV_per_atom": 0.19, "mean_states_per_eV_per_atom_in_ranges_from_the_fermi_level": {"−1.5 to 0 eV": 0.44, "−0.3 to 0 eV": 0.12, "0 to 0.3 eV": 0.2, "0 to 1.5 eV": 0.15}, "shares_at_the_fermi_level_percent": {"Ni 3d": 52, "B 2p": 39, "the rest": 9}, "states_at_the_fermi_level_per_eV_per_atom_of_its_element": {"Ni 3d": 0.5, "B 2p": 0.094}}, "structure": {"cell": {"a": 5.785, "b": 2.817, "c": 4.697, "beta": 99.72}, "sites": [["Ni", "2a", 0, 0, 0], ["B", "2a", 0.1933, 0, 0.3887], ["B", "2a", 0.3874, 0, 0.6838], ["B", "2a", 0.4915, 0, 0.3318], ["B", "2a", 0.6876, 0, 0.6556]], "relaxed_in": "r²SCAN", "starting_structure": "a calculated one from the Alexandria database"}, "ground_state": {"method": "r²SCAN", "program": "our DFT code", "energy_above_hull_meV_per_atom": 112, "magnetic_order": "none"}, "notes_on_the_results": {"notes": ["Within 1.5 eV of the Fermi level the density of states, per eV and atom and averaged over about 0.1 eV, is highest (0.85) at −1.45 eV. Within 1.5 eV of the Fermi level it is lowest (0.12) at −0.20 eV."]}, "run_times": {"this_property": ["Our DFT code, r²SCAN single point with density of states (5 atoms, 1,568 k-points, 9,464-point k-mesh for the density of states): 31 s on 16 vCPUs (AMD EPYC)."]}}